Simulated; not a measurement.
{"formula": "Nd2O2S", "space_group": "P-3m1", "property": "band gap under pressure", "method": {"name": "r²SCAN, from cells of slightly less and more volume with the shape and atoms relaxed, at 0 K", "program": "our DFT code", "known_error": "In our tests of r²SCAN on nine mostly stiff crystals without moments, the gap's dE/d ln V was on average 1.0 eV from the measured one and its dE/dP 7 meV per GPa, though a soft crystal's error per GPa can be many times that; none of those tests used our PAW files with 4f in the core."}, "notes": ["With 4f held in the core, the band edges are those of the other electrons, and the real crystal may have a 4f level between them.", "The remaining notes are on the crystal's structure and ground state.", "Nd is calculated as trivalent, with its 4f electrons held in the core, so their moment and levels are left out. Its PAW file is pslibrary's, regenerated with an added f projector that was set by agreement with VASP.", "The gap in r²SCAN is usually too narrow, but the 4f levels that are left out, above all Pr's and Tb's, can really lie inside a wide gap, and make the real one narrower still."], "structure": {"cell": {"a": 3.971, "c": 6.836}, "sites": [["Nd", "2d", "1/3", "2/3", 0.2808], ["O", "2d", "1/3", "2/3", 0.629], ["S", "1a", 0, 0, 0]], "relaxed_in": "r²SCAN", "starting_structure": "a measured one from the Crystallography Open Database"}, "values": {"gap_slope_with_pressure_meV_per_GPa": 19.4, "gap_slope_with_log_volume_eV": -2.23, "least_direct_gap_slope_with_log_volume_eV": -3.47, "hydrostatic_bulk_modulus_GPa": 115}, "ground_state": {"method": "r²SCAN", "program": "our DFT code", "energy_above_hull_meV_per_atom": 0, "band_gap_eV": 3.21, "magnetic_order_without_4f_moments": "none"}, "notes_on_the_results": {"notes": ["With 2% less and more volume (steps of 0.02 in ln V), and the shape and atoms relaxed, the pressure changes by +2.40 and −2.20 GPa, which is a bulk modulus of 115 GPa. Each 1% of volume changes a by 0.32% and c by 0.37%.", "The r²SCAN gap changes by +42 meV when squeezed and by −47 meV when stretched, so dE/d ln V is −2.23 eV and dE/dP is 19.4 meV per GPa.", "The least direct gap changes by +66 meV when squeezed and by −73 meV when stretched, so its dE/d ln V is −3.47 eV and its dE/dP is 30.1 meV per GPa."]}, "run_times": {"this_property": ["Our DFT code, r²SCAN relaxation in a fixed cell, 5 runs (5 atoms, 450 k-points): from 10 s (1 step) to 17 s (4 steps) on 4 vCPUs (AMD EPYC), summing to 67 s.", "Our DFT code, r²SCAN single point with band energies, 3 runs (5 atoms, 144 k-points, bands at 52 k-points): 7 to 8 s each on 4 vCPUs (AMD EPYC), summing to 23 s.", "Together these used 6.0 vCPU-minutes."]}}